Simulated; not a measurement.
{"formula": "YAlSe3", "space_group": "Ama2", "property": "band gap under pressure", "method": {"name": "r²SCAN+rVV10, from cells of slightly less and more volume with the shape and atoms relaxed, at 0 K", "program": "dft", "known_error": "In our tests of r²SCAN on nine mostly stiff crystals without moments, the gap's dE/d ln V was on average 1.0 eV from the measured one and its dE/dP 7 meV per GPa, though a soft crystal's error per GPa can be many times that."}, "notes": ["Its molecules, chains or layers are only weakly bound to one another, so the modulus, and any slope per GPa, is rough.", "The remaining notes are on the crystal's structure and ground state.", "The gap in r²SCAN+rVV10 is typically 20 to 30% too narrow, by our tests."], "caution": "Some of these results are doubtful; see the notes after them.", "structure": {"cell": {"a": 4.005, "b": 21.856, "c": 6.589}, "sites": [["Y", "4b", 0.25, 0.1692, 0], ["Al", "4b", 0.25, 0.3805, 0.0677], ["Se", "4b", 0.25, 0.0718, 0.7078], ["Se", "4b", 0.25, 0.2807, 0.2311], ["Se", "4b", 0.25, 0.3914, 0.7138]], "relaxed_in": "r²SCAN+rVV10", "starting_structure": "a calculated one from the Alexandria database"}, "values": {"gap_slope_with_pressure_meV_per_GPa": null, "gap_slope_with_log_volume_eV": null, "least_direct_gap_slope_with_log_volume_eV": null, "hydrostatic_bulk_modulus_GPa": 18.9}, "ground_state": {"method": "r²SCAN+rVV10", "program": "dft", "energy_above_hull_meV_per_atom": 35, "band_gap_eV": 2.27, "magnetic_order": "none"}, "notes_on_the_results": {"notes": ["With 2% less and more volume (steps of 0.02 in ln V), and the shape and atoms relaxed, the pressure changes by +0.42 and −0.33 GPa, which is a bulk modulus of 18.9 GPa. Each 1% of volume changes a by 0.07%, b by 0.74% and c by 0.19%.", "The r²SCAN+rVV10 gap changes by −25 meV when squeezed and by +14 meV when stretched. Those make no single slope. The squeezed side alone gives a dE/d ln V of 1.24 eV and the stretched side 0.71, and neither counts as a result.", "The least direct gap changes by −25 meV when squeezed and by +14 meV when stretched. Those make no single slope. The squeezed side alone gives a dE/d ln V of 1.24 eV and the stretched side 0.71, and neither counts as a result.", "In this method a strain lowers the structure's energy, so it is mechanically unstable, and these results are for it with its symmetry kept.", "The remaining notes are on the crystal's structure and ground state.", "Another structure of this formula, one from Alexandria in space group Pm, lies 10 meV per atom below the crystal."]}, "run_times": {"this_property": ["r²SCAN+rVV10 relaxation in a fixed cell, 6 runs (10 atoms, 144 k-points): from 15 s (3 steps) to 27 s (6 steps) on 16 vCPUs (AMD EPYC), summing to 2.2 min.", "r²SCAN+rVV10 single point with band energies, 3 runs (10 atoms, 36 k-points, bands at 30 k-points): 14 to 21 s each on 4 vCPUs, summing to 53 s.", "Together these used 38 vCPU-minutes."]}}